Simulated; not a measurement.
{"material": "amorphous Ge₈Te₈₀Se₁₂", "family": "selector and phase-change alloys", "design": {"base": "Te", "second": "Se", "second_percent": 12, "third": "Ge", "third_percent": 8, "fourth": null, "fourth_percent": 0}, "nominal_atomic_percent": {"Ge": 8.0, "Se": 12.0, "Te": 80.0}, "method": "One cell of this glass, which learned potentials quenched from the melt and DFT then relaxed. One cell's values scatter about the glass's. The melts were cooled under a load, which was chosen to bring six trial glasses near their measured densities. So fast a quench leaves more disorder than a real glass has, and the composition may really crystallise or unmix. VASP then calculated the cells in r²SCAN+rVV10 at one k-point, without spin. A cell counts as relaxed if no force is over 0.15 eV/Å. A learned potential proposes how the ions follow a strain or a field, and directions in which it slides are pinned. That can leave one cell's modulus a fifth too high. The moduli are Voigt's averages, an upper bound. Neighbours are counted within 0.4 Å of the sum of their covalent radii but not across four-membered rings, and their means are over the atoms. The mean bond length averages each kind of bond's median. The formation energy is from the elements' crystals and molecules, whose runs had their own cutoff and k-meshes, with no correction. The electrons' responses are plain r²SCAN's. The spectrum is of independent electrons on a finer mesh, with the empty bands raised by HSE06's shift. Tauc's line is fitted where α is 100,000 to 400,000 per cm. The index is at 1550 nm, from that spectrum alone. The index leaves out the defects' absorption, below the Tauc gap or under 0.25 eV in r²SCAN. A nearly gapless cell's index can be a fifth from the others'.", "check_against_measurements": {"summary": "Against measurements on chalcogenide films and glasses, this method's mean error, and its root-mean-square error in a change, were: density 3% low and 4% (32 cases, and 1 with no value); Young's modulus 14% low and 20% (32 cases); index 7% high and 11% (18 cases); dielectric constant κ 4% high and 24% (8 cases, and 2 with no value); Tauc gap 22% low and 29% (27 cases). Over amorphous materials of all sorts, they were 1% high and 2% for 50 bond lengths, and 1% high and 13% for 53 coordination numbers. Between like materials the Tauc gap did no better than predicting no change. There were too few cases to judge dielectric constant κ. No formation energy or thermal conductivity was compared.", "properties": {"density": {"bar": "met", "least_change_taken_as_resolved": "10%"}, "Young's modulus": {"bar": "missed, with an error in a change of 20%, against a bar of 13% and 44% for predicting no change", "least_change_taken_as_resolved": "22%"}, "refractive index": {"bar": "missed, with an error in a change of 11%, against a bar of 3.5% and 22% for predicting no change", "least_change_taken_as_resolved": "13%"}, "mean bond length": {"bar": "missed, with an error in a change of 2.7% among films, against a bar of 2% and 22% for predicting no change", "least_change_taken_as_resolved": "4%"}, "mean coordination number": {"bar": "missed, with an error in a change of 13% (15% among films), against a bar of 10% and 69% for predicting no change", "least_change_taken_as_resolved": "17%"}}, "failed": {"Tauc gap, between like materials": "an error in a change of 29%, against a bar of 9% and 24% for predicting no change"}}, "atoms_in_the_cell": {"Ge": 8, "Se": 12, "Te": 80}, "density_g_per_cm3": 5.487, "youngs_modulus_gpa": 20.037, "mean_coordination": 2.22, "mean_bond_length_angstrom": 2.714, "formation_energy_ev_per_atom": 0.06, "bulk_modulus_gpa": 15.567, "shear_modulus_gpa": 7.794, "failures": [], "structure_from_the_learned_potential": {"cubic_cell_side_angstrom": 15.157, "positions_angstrom": {"Ge": [[6.793, 13.456, 2.67], [1.161, 10.619, 4.388], [8.202, 12.243, 5.827], [7.342, 13.27, 8.992], [0.375, 14.331, 4.757], [1.673, 1.034, 7.659], [4.851, 11.049, 4.737], [3.996, 2.29, 9.407]], "Se": [[6.621, 10.463, 6.254], [2.35, 3.299, 7.985], [14.439, 13.099, 6.485], [7.35, 14.222, 6.842], [2.344, 0.248, 5.514], [4.71, 9.503, 2.908], [2.86, 10.912, 6.06], [4.141, 3.192, 11.53], [4.919, 13.338, 4.142], [3.077, 0.069, 9.331], [12.235, 3.505, 10.43], [8.77, 12.489, 3.565]], "Te": [[11.763, 7.258, 14.855], [13.276, 3.17, 0.294], [1.31, 8.374, 3.124], [13.853, 0.808, 3.518], [14.285, 1.013, 8.08], [7.124, 8.666, 2.724], [11.639, 6.393, 6.459], [8.183, 10.254, 0.614], [9.74, 5.289, 2.044], [9.639, 8.055, 5.357], [2.215, 4.075, 3.979], [10.922, 1.387, 11.18], [12.061, 13.053, 12.9], [10.656, 0.862, 1.446], [10.16, 2.605, 7.501], [1.513, 10.773, 10.916], [4.526, 12.403, 11.769], [2.04, 7.733, 14.218], [3.754, 6.699, 5.726], [14.101, 7.59, 4.576], [5.8, 3.941, 0.364], [13.448, 12.893, 1.64], [1.358, 2.201, 2.035], [13.09, 10.215, 1.554], [13.893, 5.115, 2.322], [9.731, 1.395, 5.049], [4.523, 8.8, 8.845], [6.506, 6.705, 5.423], [6.973, 4.061, 4.419], [13.441, 0.723, 13.37], [10.511, 7.859, 2.739], [4.574, 9.834, 12.967], [11.693, 7.873, 8.843], [14.996, 14.489, 10.395], [2.082, 6.74, 11.646], [2.069, 1.718, 12.912], [10.806, 10.501, 12.905], [14.62, 6.984, 10.846], [14.241, 9.794, 10.219], [4.986, 2.833, 5.782], [7.773, 4.255, 11.089], [1.241, 12.746, 2.827], [14.306, 3.053, 5.744], [14.265, 4.949, 7.824], [10.513, 11.746, 6.815], [5.094, 11.907, 9.134], [0.567, 0.052, 14.778], [10.907, 0.144, 8.699], [0.592, 7.017, 6.818], [8.923, 8.122, 9.251], [10.72, 13.393, 0.601], [8.036, 5.609, 8.628], [11.715, 4.129, 3.72], [13.992, 10.694, 5.535], [3.745, 14.398, 0.682], [4.319, 1.408, 2.427], [12.819, 12.888, 10.071], [1.54, 5.248, 0.252], [6.352, 2.389, 8.223], [7.137, 0.836, 2.308], [8.373, 7.211, 14.07], [2.746, 11.424, 14.903], [14.636, 3.507, 11.341], [13.429, 9.346, 14.043], [6.081, 8.364, 11.039], [9.896, 5.406, 12.425], [5.828, 6.201, 13.904], [6.264, 12.187, 0.431], [10.086, 2.743, 14.484], [7.416, 2.29, 13.792], [9.393, 11.686, 9.484], [3.554, 6.182, 8.455], [8.618, 14.32, 12.653], [4.472, 0.479, 13.496], [11.765, 14.714, 5.122], [0.651, 12.073, 13.247], [13.791, 5.151, 13.512], [7.026, 0.169, 10.566], [8.167, 11.597, 12.247], [3.677, 5.564, 2.083]]}}, "structure_relaxed_by_dft": {"cubic_cell_side_angstrom": 15.257, "positions_angstrom": {"Ge": [[6.902, 13.436, 2.717], [1.304, 10.638, 4.437], [8.214, 12.41, 6.001], [7.461, 13.387, 9.322], [0.414, 14.322, 4.86], [1.729, 1.089, 7.713], [4.977, 11.119, 4.844], [4.109, 2.286, 9.402]], "Se": [[6.742, 10.531, 6.334], [2.549, 3.332, 7.907], [14.77, 13.002, 6.645], [7.368, 14.337, 7.136], [2.348, 0.23, 5.564], [4.897, 9.606, 2.957], [2.976, 10.93, 6.142], [4.106, 3.309, 11.512], [5.038, 13.404, 4.188], [3.197, 0.075, 9.31], [12.293, 3.993, 10.573], [8.895, 12.606, 3.734]], "Te": [[11.592, 7.28, 14.641], [13.072, 3.084, 0.263], [1.52, 8.389, 3.166], [13.88, 0.682, 3.816], [14.42, 1.2, 8.161], [7.241, 8.655, 2.925], [11.858, 6.832, 6.485], [8.624, 10.256, 0.977], [9.68, 5.448, 2.314], [10.08, 8.585, 5.119], [2.427, 4.086, 3.964], [10.76, 1.943, 10.947], [11.765, 13.272, 12.808], [10.767, 1.074, 1.331], [9.812, 2.641, 6.892], [1.35, 11.04, 10.896], [4.331, 12.184, 12.091], [2.009, 7.638, 14.334], [4.394, 6.664, 5.734], [14.344, 7.587, 4.488], [5.507, 3.759, 0.331], [13.518, 13.033, 1.558], [1.474, 2.278, 2.081], [13.359, 10.304, 1.556], [13.781, 4.99, 2.347], [9.713, 0.724, 4.869], [4.754, 8.888, 9.006], [7.096, 6.402, 5.403], [7.289, 3.735, 4.337], [13.729, 0.698, 12.963], [10.847, 7.974, 2.478], [4.476, 9.528, 13.191], [11.5, 8.159, 8.95], [14.951, 14.61, 10.792], [1.711, 6.955, 11.655], [2.212, 1.803, 12.801], [10.682, 10.7, 13.199], [14.334, 7.435, 11.107], [14.131, 10.135, 10.128], [5.246, 2.721, 5.812], [7.437, 4.41, 11.263], [1.3, 12.808, 2.897], [14.327, 3.073, 6.016], [14.442, 5.233, 7.954], [10.535, 11.927, 7.0], [5.147, 12.093, 9.444], [0.576, 0.111, 14.665], [11.077, 0.673, 8.521], [0.863, 6.924, 6.627], [8.713, 8.128, 8.928], [10.861, 13.653, 0.557], [7.961, 5.498, 8.641], [11.647, 4.282, 3.949], [14.205, 10.685, 5.544], [3.632, 14.396, 0.471], [4.361, 1.382, 2.177], [12.579, 13.324, 10.014], [1.605, 5.036, 0.177], [6.524, 2.356, 8.319], [7.207, 0.627, 1.993], [8.377, 7.38, 14.207], [2.641, 11.46, 14.977], [14.694, 3.685, 11.405], [13.462, 9.317, 14.133], [6.133, 8.301, 11.314], [9.658, 5.553, 12.416], [5.8, 6.257, 14.282], [6.575, 12.016, 0.492], [9.972, 3.002, 14.499], [7.366, 2.204, 13.79], [9.483, 11.733, 9.663], [3.858, 6.259, 8.418], [7.713, 14.099, 13.443], [4.466, 0.225, 13.332], [11.945, 14.497, 5.44], [0.418, 11.826, 13.418], [14.336, 5.057, 13.823], [7.613, 0.206, 10.924], [8.005, 11.497, 12.405], [3.876, 5.571, 2.076]]}}, "run_times": ["melt and quench on a learned NEP in LAMMPS, and an anneal on PET-MAD-S 1.6, 6 runs (100 atoms): 1,031 to 1,220 s each on 4 vCPUs (AMD EPYC).", "r²SCAN+rVV10 relaxation in VASP, 6 runs (100 atoms): 1,023 to 3,038 s each on 16 vCPUs (AMD EPYC, Intel Xeon).", "r²SCAN response to a field in VASP, with no result, 3 runs: 105 to 199 s each on 16 vCPUs (AMD EPYC).", "r²SCAN+rVV10 elastic constants in VASP, 6 runs (100 atoms): 1,002 to 1,690 s each on 16 vCPUs (AMD EPYC, Intel Xeon).", "HSE06 levels in VASP, 4 runs (100 atoms): 256 to 334 s each on 16 vCPUs (AMD EPYC).", "r²SCAN optical spectrum in VASP, 4 runs (100 atoms): 666 to 953 s each on 16 vCPUs (AMD EPYC, Intel Xeon).", "r²SCAN response to a field in VASP (100 atoms): 8,457 s on 16 vCPUs (AMD EPYC)."]}